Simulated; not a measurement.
{"formula": "RbAgMnTe2", "space_group": "Cmme", "property": "Bader charges", "method": {"name": "r²SCAN+rVV10, with Bader's analysis of the density", "program": "our DFT code", "known_error": "In our tests on over 100 crystals, our DFT code's and VASP's mean charges of an element differed by 0.01 e in the median, and by about 0.3 e at most, in perchlorates, where our DFT code's match a calculation with all the electrons."}, "notes": ["A Bader charge is not an oxidation state: in a salt it's usually smaller, and in an alloy it also counts how the atoms share the space.", "Our own script averages the atoms' charges, and gives any maximum of the density on a bond between two like atoms of a non-metal or metalloid to those atoms.", "The values leave out spin–orbit coupling.", "The remaining notes are on the crystal's structure and ground state.", "Without a U, the gap in r²SCAN+rVV10 of a compound with moments on an open d shell can be several times too narrow.", "r²SCAN+rVV10 can choose the wrong magnetic order, or give one to a crystal that really has none."], "structure": {"cell": {"a": 6.238, "b": 15.231, "c": 6.741}, "sites": [["Rb", "4g", 0, 0.25, 0.2316], ["Ag", "4c", 0, 0, 0], ["Mn", "4b", 0.25, 0, 0.5], ["Te", "8m", 0, 0.1151, 0.7091]], "relaxed_in": "r²SCAN+rVV10", "starting_structure": "a calculated one from the Alexandria database"}, "values": {"mean_charges_e": {"Rb": 0.81, "Ag": 0.07, "Mn": 0.9, "Te": -0.89}, "mean_basin_volumes_Å3": {"Rb": 30.2, "Ag": 25.7, "Mn": 15.7, "Te": 44.3}}, "ground_state": {"method": "r²SCAN+rVV10", "program": "our DFT code", "energy_above_hull_meV_per_atom": 41, "magnetic_order": "antiferromagnetic"}, "run_times": {"this_property": ["Our DFT code, r²SCAN+rVV10 single point with Bader charges (20 atoms, 81 k-points, spin-polarised): 51 s on 16 vCPUs (Intel Xeon)."]}}